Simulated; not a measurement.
{"formula": "Cu2HgSiTe3Se", "space_group": "Cm", "property": "point defect", "of": {"defect": "F on Te's site", "site": ["Te", "2a", 0.6368, 0, 0.2091]}, "method": {"name": "r²SCAN+rVV10 supercell at one k-point, searched from several starting structures in PBEsol, corrected for its size, and set against HSE06's band edges", "program": "VASP 6.6.1, with our DFT code for the band edges and the permittivity, and pydefect 0.10.1 for the correction", "known_error": "Twenty donors' levels were 0.15 eV from measured ones on average, but the seven deeper than 0.1 eV were 0.4 off and the worst 1.4; formation energies were 0.5 eV off for Schottky and Frenkel pairs, nearly all in halides, and a like calculation of neutral oxygen vacancies was 0.8 eV off."}, "notes": ["Charges from +1 to −1 were calculated, in a supercell of 48 atoms whose images lie 11.1 Å apart. There, at one mean-value k-point, away from Γ, VASP relaxed 13 defect structures with PBEsol, and then, with r²SCAN+rVV10, the best at each charge that the defect held. A relaxation stops, often at its first step in the second functional, once it is predicted to gain under 4 meV more in the first or 8 meV in the second, and that gain is counted. One that runs out of steps may have up to 50 meV left. The size correction (after Kumagai and Oba) uses a static permittivity of 12.6 to 16.6 by axis, from our DFT code's perturbation theory with r²SCAN. That functional gives this crystal a direct gap of only 0.27 eV, so the permittivity is a rough one, from a coarse k-mesh that avoids the points of high symmetry. Of two sites it is on the one that is lowest at a charge of +1, by 0.14 eV in PBEsol. Its other charges were started only there, and on another site its levels may differ.", "F₂ is taken as no richer than at 1000 K and 1 bar, and all else is at 0 K.", "The remaining notes are on the crystal's structure and ground state.", "r²SCAN+rVV10 puts Cu's and Ag's filled d levels too high, so such a compound's gap is typically 0.6 to 1.1 eV too narrow, and can close.", "With spin–orbit coupling a gap in r²SCAN+rVV10 is usually too narrow, so it needn't be nearer the real one than the gap without."], "caution": "Some of these results are doubtful; see the notes after them.", "values": {"host_band_gap_eV": 0.7, "stable_charges": [1, -1], "further_charges_may_be_stable": true, "transition_levels": [{"charges": "+1/-1", "above_valence_band_eV": 0.44, "below_conduction_band_eV": 0.26}], "formation_energy_with_fermi_level_at_valence_band_top_eV": {"+1": 1.15, "-1": 2.04}, "formation_energy_with_fermi_level_in_mid_gap_eV": 1.5, "growth_for_these_energies": {"favours_the_defect": "most", "chemical_potentials_from_elements_at_0_K_eV": {"F": -4.18, "Te": -0.13}, "in_equilibrium_with": ["the phases into which the crystal would decompose, in its place", "solid Cu₄Si from our own calculations", "solid Cu₇Te₄ from OQMD", "solid Cu₃SiTe₄ from Alexandria", "solid SiF₄ from the Materials Project"]}}, "structure": {"cell": {"a": 8.51, "b": 8.543, "c": 7.121, "beta": 126.05}, "sites": [["Cu", "4b", 0, 0.2365, 0], ["Hg", "2a", 0.5011, 0, 0.4891], ["Si", "2a", 0.0069, 0, 0.4757], ["Te", "2a", 0.6368, 0, 0.2091], ["Te", "4b", 0.1328, 0.2275, 0.7585], ["Se", "2a", 0.0989, 0, 0.2275]], "relaxed_in": "r²SCAN+rVV10", "starting_structure": "a calculated one from the Open Quantum Materials Database"}, "ground_state": {"method": "r²SCAN+rVV10", "program": "our DFT code", "energy_above_hull_meV_per_atom": 23, "magnetic_order": "none"}, "notes_on_the_results": {"notes": ["Aligned by the mean electrostatic potential, HSE06's valence-band top lies 0.43 eV below r²SCAN+rVV10's, and its conduction-band bottom 0.14 eV above r²SCAN+rVV10's, whose gap is 0.14 eV with the supercell's settings. Spin–orbit coupling is left out, and may narrow that gap by up to a few tenths of an eV. Unless it is said below, a deep level stays put while those edges move, so its depth changes by that edge's shift.", "The level (+1/−1) is where those two charges cross, but the charge 0 may be stable between them, since not every starting structure settled in the search for a distortion that traps its electron. The charge of −1 may not be stable at all, since the state at a charge of 0 may lie lower.", "At a charge of +1, it has 1 Si at 1.62 Å, where Te had 1 Si at 2.55 Å, 2 Cu at 2.57 Å and 1 Hg at 2.83 Å (of which 2 Cu are now 3.55 to 3.75 Å away and 1 Hg is now 3.90 Å away), and lies 1.0 Å off the site. At a charge of −1, it has 1 Si at 1.62 Å and 1 Hg at 2.76 Å, where Te had 1 Si at 2.55 Å, 2 Cu at 2.57 Å and 1 Hg at 2.83 Å (of which 2 Cu are now 3.44 to 3.63 Å away), and lies 1.2 Å off the site, and one Hg atom has moved 1.6 Å towards the defect's site.", "These energies put the crystal 23 meV per atom above its competing phases of other formulas, which is within the functional's error, so it is taken as level with them, which narrows the chemical potentials' range or fixes them.", "Not every starting structure settled in the search for a distortion that traps an electron at a charge of +1, so a lower state at a charge of 0 may have been missed.", "These further numbers aren't settled. With a calculated band mass of 0.16 free-electron masses, a hydrogen-like model would bind the electron at a charge of 0 by under 0.01 eV.", "With so narrow a gap in r²SCAN the bands are far from parabolic, so the band mass is rough, and so is a shallow level's depth. Only the nearest neighbours are listed, so longer bonds may be left out."]}, "run_times": {"this_property": ["Our DFT code, r²SCAN single point, 2 runs (8 atoms): 12 s (48 k-points) and 28 s (200 k-points) on 4 vCPUs (AMD EPYC).", "Our DFT code, r²SCAN single point with band energies (8 atoms, 5×5×5 k-mesh, bands at 172 k-points): 15 s on 16 vCPUs (AMD EPYC).", "Our DFT code, r²SCAN single point with band energies, 3 runs (8 atoms): from 11 s (100 k-points, bands at 4 k-points) to 20 s (5×5×5 k-mesh, bands at 5 k-points) on 4 vCPUs, summing to 51 s.", "Our DFT code, HSE06 single point with band energies, 2 runs (8 atoms, 75 k-points): 2.1 min (bands at 2 k-points) and 2.1 min (bands at 5 k-points) on 16 vCPUs (AMD EPYC).", "Our DFT code, HSE06 single point (8 atoms, 75 k-points): 81 s on 16 vCPUs (AMD EPYC).", "Our DFT code, r²SCAN DFPT permittivity and Born charges with their ground state (8 atoms, 45 k-points): 13 min on 4 vCPUs (Intel Xeon 6975P-C).", "Our DFT code, r²SCAN DFPT Γ-point phonons with their ground state (8 atoms, 45 k-points): 39 min on 4 vCPUs (AMD EPYC 9R45).", "pydefect, finite-size charge corrections, 12 runs: 2 to 3 s each on 4 vCPUs (AMD EPYC), summing to 29 s.", "Its runs, timed or not, include those on the perfect crystal, and any on an element, but not those behind its hull of competing phases."]}}